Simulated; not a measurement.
{"material": "amorphous Hf₀.₇Ta₀.₃O₂.₁₅ on SiGe₃", "family": "amorphous insulators on silicon, germanium and other cubic channels", "design": {"channel": "SiGe3", "host": "Hf", "guest": "Ta", "share": 0.3, "nitrogen": 0}, "what": "one periodic stack of amorphous Hf₀.₇Ta₀.₃O₂.₁₅ and SiGe₃(001), with two interfaces", "formula": "Hf28Ta12Ge64O102Si24", "method": "A stack is periodic, with two abrupt interfaces on SiGe₃(001), and has no native oxide, interlayer, hydrogen or fixed charge. The insulator has just enough extra anions to take the electrons of the faces' cut bonds. The channel is an unstrained, ordered cell of eight atoms, and not a random alloy. The insulator was melted and quenched between the faces by the learned potential PET-MAD, with every mass set to 25 u, under restraints that keep the channel whole, its back bonds free of anions, the anions apart and the film unpolarised. Then r²SCAN relaxed it for up to about eight steps at one k-point, with the channel's inner planes held, and lined up the two sides by the potentials at their atoms. The insulator's edges are medians over 6 cells of the glass alone, which PET-MAD quenched and r²SCAN relaxed. They are from PBE0 with 1/ε∞ of exact exchange, in one snapshot of PET-MAD's zero-point and 300 K vibrations. The channel's edges are HSE06's at r²SCAN's lattice, with the valence edge raised as spin–orbit coupling raises r²SCAN's. The code is our DFT code, but for the channel's lattice and spin–orbit shift and the glass's ε∞, which are VASP's.", "check_against_measurements": {"summary": "This method failed its check, against internal photoemission from one group on 12 channels and photoemission from seven groups on silicon. Between channels, a change in the insulator's conduction edge over the channel's valence edge was 0.68 eV off (root mean square), where 0.5 was allowed and predicting no change gives 0.70. A change of insulator was 0.69 eV off for electrons, against 0.64, and 0.87 for holes, against 0.92. Without silica, both were about twice as far off as predicting no change. Against internal photoemission, the conduction edges of insulators other than silica lay 0.5 eV too low on silicon, on average, and 0.5 eV too high on germanium. Barriers for holes were 0.7 eV too high on average, and Al₂O₃'s and HfO₂'s on silicon 0.9 to 2.3 eV too high. Nine of the alloy channels weren't compared, SiGe among them. The channel's gap, which the barrier for electrons subtracts, is unchecked, as are the density, the permittivity and the bonds.", "properties": {}}, "caveats": ["The potential feels no long-range field, and it sets where the ions near the interface end up, and so the interface's dipole. Melting eight pairs again in r²SCAN moved their mean barriers by up to 0.7 eV, and the standard errors leave that out.", "A stack has a gap if r²SCAN gives it over 0.3 eV at its one k-point. The others are averaged in, and the mean is unsound if they are the majority.", "By our own rule, a cell is partly crystallised if its cations' strongest Bragg peak is over half a perfect crystal's. Glassy ones have 0.15 to 0.4 of it, and some lie between.", "The hybrid's gaps of these glasses can miss those of real films by about 2 eV either way. Silica's is 9.9 eV against a measured 8.9 (Afanas'ev and Stesmans, 2000)."], "this_stack": {"electron_barrier_ev": 1.517, "hole_barrier_ev": 3.421, "r2scan_gap_at_one_k_point_ev": 1.132}, "mean_of_all_stacks": {"electron_barrier_ev": 1.61, "hole_barrier_ev": 3.33, "percent_with_a_gap": 90.0}, "partly_crystallised": false, "strongest_bragg_peak_of_the_cations": 0.249, "mean_atom_of_the_channel_faces": {"bonds_to_insulator_anions": 2.125, "bonds_to_insulator_cations": 0.0, "bonds_along_the_face": 0.0, "share_with_under_four_bonds": 0.0}, "largest_force_left_ev_angstrom": 0.217, "quench_ps": 13.8, "structure_from_learned_potential": {"lattice_angstrom": [[11.229, 0.0, 0.0], [0.0, 11.229, 0.0], [0.0, 0.0, 31.289]], "sites_fractional": [["Ge", 0.0476, 0.0414, 0.446], ["Ge", 0.2504, 0.2503, 0.4356], ["Ge", 0.9757, 0.4781, 0.4481], ["Ge", 0.255, 0.7761, 0.4544], ["Ge", 0.4791, 0.9744, 0.441], ["Ge", 0.7656, 0.2679, 0.4407], ["Ge", 0.4578, 0.455, 0.4536], ["Ge", 0.7432, 0.7417, 0.457], ["Ge", 0.3741, 0.1165, 0.3965], ["Ge", 0.3639, 0.6195, 0.4106], ["Ge", 0.8812, 0.1209, 0.4024], ["Ge", 0.8572, 0.6169, 0.405], ["Si", 0.1215, 0.3842, 0.4003], ["Si", 0.1292, 0.8804, 0.4032], ["Si", 0.616, 0.3798, 0.4034], ["Si", 0.638, 0.8723, 0.4052], ["Si", 0.2459, 0.9942, 0.3563], ["Si", 0.2492, 0.5048, 0.3597], ["Si", 0.751, 0.9981, 0.3598], ["Si", 0.7415, 0.4962, 0.3585], ["Ge", 0.0005, 0.2529, 0.3581], ["Ge", 0.9955, 0.7489, 0.3626], ["Ge", 0.503, 0.2502, 0.3581], ["Ge", 0.5015, 0.7454, 0.3633], ["Ge", 0.1264, 0.1236, 0.314], ["Ge", 0.3736, 0.3764, 0.314], ["Ge", 0.1264, 0.6236, 0.314], ["Ge", 0.3736, 0.8764, 0.314], ["Ge", 0.6264, 0.1236, 0.314], ["Ge", 0.8736, 0.3764, 0.314], ["Ge", 0.6264, 0.6236, 0.314], ["Ge", 0.8736, 0.8764, 0.314], ["Ge", 0.0014, 0.9986, 0.2682], ["Ge", 0.2486, 0.2514, 0.2682], ["Ge", 0.0014, 0.4986, 0.2682], ["Ge", 0.2486, 0.7514, 0.2682], ["Ge", 0.5014, 0.9986, 0.2682], ["Ge", 0.7486, 0.2514, 0.2682], ["Ge", 0.5014, 0.4986, 0.2682], ["Ge", 0.7486, 0.7514, 0.2682], ["Ge", 0.3736, 0.1236, 0.2233], ["Ge", 0.3736, 0.6236, 0.2233], ["Ge", 0.8736, 0.1236, 0.2233], ["Ge", 0.8736, 0.6236, 0.2233], ["Si", 0.1264, 0.3764, 0.2233], ["Si", 0.1264, 0.8764, 0.2233], ["Si", 0.6264, 0.3764, 0.2233], ["Si", 0.6264, 0.8764, 0.2233], ["Si", 0.2486, 0.9986, 0.1794], ["Si", 0.2486, 0.4986, 0.1794], ["Si", 0.7486, 0.9986, 0.1794], ["Si", 0.7486, 0.4986, 0.1794], ["Ge", 0.0014, 0.2514, 0.1794], ["Ge", 0.0014, 0.7514, 0.1794], ["Ge", 0.5014, 0.2514, 0.1794], ["Ge", 0.5014, 0.7514, 0.1794], ["Ge", 0.1264, 0.1236, 0.1346], ["Ge", 0.3736, 0.3764, 0.1346], ["Ge", 0.1264, 0.6236, 0.1346], ["Ge", 0.3736, 0.8764, 0.1346], ["Ge", 0.6264, 0.1236, 0.1346], ["Ge", 0.8736, 0.3764, 0.1346], ["Ge", 0.6264, 0.6236, 0.1346], ["Ge", 0.8736, 0.8764, 0.1346], ["Ge", 0.008, 0.9904, 0.088], ["Ge", 0.2525, 0.2503, 0.0878], ["Ge", 0.0073, 0.5007, 0.0857], ["Ge", 0.2468, 0.7487, 0.0876], ["Ge", 0.5086, 0.9987, 0.0878], ["Ge", 0.7493, 0.244, 0.0866], ["Ge", 0.5048, 0.4982, 0.089], ["Ge", 0.755, 0.7444, 0.0859], ["Ge", 0.3755, 0.1205, 0.0426], ["Ge", 0.356, 0.5969, 0.0453], ["Ge", 0.8738, 0.1054, 0.0429], ["Ge", 0.8825, 0.619, 0.0364], ["Si", 0.1473, 0.3853, 0.0418], ["Si", 0.1447, 0.888, 0.0406], ["Si", 0.6351, 0.3819, 0.0425], ["Si", 0.6337, 0.8742, 0.0425], ["Si", 0.3469, 0.9829, 0.9852], ["Si", 0.2544, 0.4559, 0.9756], ["Si", 0.7815, 0.9577, 0.9943], ["Si", 0.7898, 0.4566, 0.9954], ["Ge", 0.0057, 0.253, 0.0095], ["Ge", 0.0093, 0.7671, 0.9947], ["Ge", 0.4834, 0.2775, 0.9983], ["Ge", 0.4761, 0.7505, 0.0123], ["Ta", 0.3927, 0.5309, 0.7066], ["O", 0.7849, 0.4263, 0.8593], ["O", 0.986, 0.9324, 0.837], ["O", 0.2552, 0.7093, 0.7947], ["O", 0.0572, 0.8939, 0.6714], ["Ta", 0.9043, 0.5855, 0.5435], ["O", 0.2058, 0.7157, 0.6285], ["O", 0.5567, 0.2449, 0.9453], ["Hf", 0.426, 0.8777, 0.7281], ["O", 0.7946, 0.9015, 0.8783], ["Hf", 0.6243, 0.6809, 0.7634], ["O", 0.8887, 0.1025, 0.7504], ["Hf", 0.7006, 0.3266, 0.9066], ["O", 0.2224, 0.2716, 0.8873], ["O", 0.055, 0.8257, 0.5744], ["O", 0.7543, 0.6226, 0.7278], ["O", 0.0564, 0.2601, 0.7822], ["O", 0.3944, 0.0639, 0.723], ["O", 0.6548, 0.0478, 0.6345], ["O", 0.2385, 0.9142, 0.8679], ["Hf", 0.9199, 0.8769, 0.5324], ["O", 0.7069, 0.1495, 0.5668], ["Hf", 0.4348, 0.2438, 0.7117], ["Hf", 0.1863, 0.6125, 0.9038], ["O", 0.5014, 0.9042, 0.6651], ["O", 0.9735, 0.182, 0.652], ["O", 0.622, 0.3658, 0.5836], ["O", 0.8624, 0.6688, 0.8885], ["O", 0.2046, 0.5061, 0.8534], ["O", 0.4351, 0.1416, 0.65], ["O", 0.353, 0.3468, 0.964], ["O", 0.6861, 0.1376, 0.8873], ["O", 0.5045, 0.4911, 0.5051], ["O", 0.5213, 0.7903, 0.8121], ["O", 0.2712, 0.8392, 0.7039], ["Ta", 0.6181, 0.0219, 0.5372], ["O", 0.3568, 0.8391, 0.9884], ["O", 0.5733, 0.312, 0.8603], ["Hf", 0.4089, 0.3058, 0.8952], ["O", 0.3037, 0.9374, 0.5943], ["O", 0.6668, 0.9992, 0.807], ["O", 0.7401, 0.3101, 0.7823], ["O", 0.0874, 0.7051, 0.8574], ["O", 0.4871, 0.0148, 0.9701], ["O", 0.5451, 0.6907, 0.9643], ["O", 0.9634, 0.491, 0.5862], ["Hf", 0.1131, 0.6122, 0.8001], ["O", 0.5457, 0.9145, 0.8867], ["O", 0.4885, 0.1195, 0.5737], ["O", 0.7495, 0.9435, 0.5164], ["O", 0.313, 0.5744, 0.9506], ["Ta", 0.1494, 0.735, 0.6833], ["O", 0.3756, 0.3508, 0.8317], ["O", 0.488, 0.5564, 0.6604], ["O", 0.1917, 0.7665, 0.5051], ["O", 0.4979, 0.4669, 0.909], ["O", 0.6252, 0.6697, 0.8782], ["Ta", 0.7234, 0.1338, 0.773], ["O", 0.8116, 0.4913, 0.6568], ["O", 0.001, 0.9857, 0.4947], ["O", 0.879, 0.3588, 0.4664], ["O", 0.0913, 0.996, 0.7566], ["Hf", 0.0399, 0.3118, 0.9117], ["O", 0.136, 0.4559, 0.9396], ["O", 0.5271, 0.0446, 0.4885], ["O", 0.4276, 0.1277, 0.8909], ["O", 0.6325, 0.5362, 0.8044], ["O", 0.2416, 0.5976, 0.7018], ["Ta", 0.2038, 0.3263, 0.8225], ["Hf", 0.1734, 0.0537, 0.8955], ["Hf", 0.5382, 0.6348, 0.5396], ["O", 0.0514, 0.4186, 0.6725], ["O", 0.6821, 0.0659, 0.7206], ["Hf", 0.1348, 0.3423, 0.7229], ["O", 0.5543, 0.2112, 0.7649], ["O", 0.8716, 0.7402, 0.4922], ["O", 0.2898, 0.2564, 0.7642], ["Hf", 0.9264, 0.364, 0.6322], ["O", 0.1507, 0.1661, 0.7075], ["O", 0.7474, 0.7436, 0.8107], ["Ta", 0.6575, 0.8666, 0.8429], ["O", 0.3534, 0.3384, 0.4658], ["O", 0.0344, 0.3707, 0.8494], ["O", 0.1517, 0.152, 0.4638], ["O", 0.3068, 0.3736, 0.6944], ["O", 0.7575, 0.2683, 0.6414], ["O", 0.0136, 0.5423, 0.4982], ["O", 0.8602, 0.7237, 0.5754], ["O", 0.5472, 0.3323, 0.6693], ["O", 0.0756, 0.2059, 0.9604], ["Hf", 0.9204, 0.8257, 0.6298], ["Hf", 0.0069, 0.0828, 0.8067], ["O", 0.8523, 0.988, 0.6694], ["O", 0.9484, 0.4197, 0.7425], ["Ta", 0.6799, 0.9282, 0.6806], ["Hf", 0.9714, 0.8177, 0.8874], ["Hf", 0.7571, 0.3179, 0.5405], ["O", 0.3837, 0.6969, 0.5559], ["O", 0.3489, 0.9359, 0.7842], ["Hf", 0.835, 0.1153, 0.6176], ["O", 0.8439, 0.1481, 0.8268], ["O", 0.7508, 0.7985, 0.6538], ["Hf", 0.0076, 0.0532, 0.7002], ["Hf", 0.2338, 0.7863, 0.569], ["O", 0.9069, 0.3708, 0.9876], ["O", 0.6163, 0.8465, 0.7312], ["O", 0.702, 0.2265, 0.4902], ["Ta", 0.494, 0.6287, 0.9129], ["O", 0.3562, 0.6932, 0.8841], ["O", 0.6241, 0.7138, 0.4918], ["O", 0.0476, 0.6633, 0.7403], ["O", 0.0251, 0.1513, 0.8741], ["Hf", 0.8626, 0.0776, 0.8927], ["O", 0.2578, 0.0313, 0.9497], ["O", 0.1757, 0.4514, 0.7768], ["O", 0.8797, 0.966, 0.5873], ["O", 0.6269, 0.6016, 0.592], ["O", 0.913, 0.5567, 0.81], ["O", 0.5482, 0.9043, 0.5728], ["Hf", 0.9072, 0.369, 0.8021], ["Hf", 0.2499, 0.0799, 0.7619], ["O", 0.4744, 0.428, 0.7465], ["Ta", 0.5608, 0.0602, 0.9186], ["O", 0.7252, 0.46, 0.949], ["Hf", 0.9114, 0.5683, 0.7082], ["Hf", 0.6391, 0.4818, 0.6358], ["O", 0.0653, 0.7258, 0.9404], ["Hf", 0.585, 0.2181, 0.6209], ["O", 0.1962, 0.1268, 0.8237], ["O", 0.9848, 0.6784, 0.6617], ["Ta", 0.4462, 0.9941, 0.614], ["O", 0.0131, 0.9719, 0.9181], ["Hf", 0.342, 0.8148, 0.8319], ["O", 0.7347, 0.025, 0.951], ["O", 0.7723, 0.498, 0.5287], ["O", 0.8976, 0.2646, 0.575], ["O", 0.3789, 0.8721, 0.4639], ["O", 0.4572, 0.6767, 0.7355], ["O", 0.8778, 0.8562, 0.979], ["Hf", 0.56, 0.3669, 0.8], ["O", 0.8636, 0.2546, 0.9148], ["Ta", 0.7772, 0.5939, 0.8472]]}, "structure_after_r2scan": {"lattice_angstrom": [[11.229, 0.0, 0.0], [0.0, 11.229, 0.0], [0.0, 0.0, 31.289]], "sites_fractional": [["Ge", 0.0496, 0.045, 0.4469], ["Ge", 0.2498, 0.2516, 0.4373], ["Ge", 0.9723, 0.4759, 0.4514], ["Ge", 0.2601, 0.7869, 0.4556], ["Ge", 0.4797, 0.9812, 0.4404], ["Ge", 0.7631, 0.2675, 0.4457], ["Ge", 0.4526, 0.4571, 0.455], ["Ge", 0.7384, 0.7456, 0.4547], ["Ge", 0.3712, 0.1191, 0.3964], ["Ge", 0.3619, 0.6226, 0.4123], ["Ge", 0.8798, 0.1242, 0.4052], ["Ge", 0.8559, 0.6139, 0.4065], ["Si", 0.1201, 0.385, 0.4024], ["Si", 0.131, 0.8843, 0.4043], ["Si", 0.6153, 0.3795, 0.4067], ["Si", 0.6369, 0.8789, 0.4045], ["Si", 0.2459, 0.995, 0.3558], ["Si", 0.2479, 0.506, 0.3604], ["Si", 0.7531, 0.0016, 0.3594], ["Si", 0.7403, 0.4944, 0.3591], ["Ge", 0.9996, 0.2542, 0.3589], ["Ge", 0.9965, 0.7496, 0.3632], ["Ge", 0.5042, 0.2512, 0.3585], ["Ge", 0.5012, 0.7464, 0.3635], ["Ge", 0.1264, 0.1236, 0.314], ["Ge", 0.3736, 0.3764, 0.314], ["Ge", 0.1264, 0.6236, 0.314], ["Ge", 0.3736, 0.8764, 0.314], ["Ge", 0.6264, 0.1236, 0.314], ["Ge", 0.8736, 0.3764, 0.314], ["Ge", 0.6264, 0.6236, 0.314], ["Ge", 0.8736, 0.8764, 0.314], ["Ge", 0.0014, 0.9986, 0.2682], ["Ge", 0.2486, 0.2514, 0.2682], ["Ge", 0.0014, 0.4986, 0.2682], ["Ge", 0.2486, 0.7514, 0.2682], ["Ge", 0.5014, 0.9986, 0.2682], ["Ge", 0.7486, 0.2514, 0.2682], ["Ge", 0.5014, 0.4986, 0.2682], ["Ge", 0.7486, 0.7514, 0.2682], ["Ge", 0.3736, 0.1236, 0.2233], ["Ge", 0.3736, 0.6236, 0.2233], ["Ge", 0.8736, 0.1236, 0.2233], ["Ge", 0.8736, 0.6236, 0.2233], ["Si", 0.1264, 0.3764, 0.2233], ["Si", 0.1264, 0.8764, 0.2233], ["Si", 0.6264, 0.3764, 0.2233], ["Si", 0.6264, 0.8764, 0.2233], ["Si", 0.2486, 0.9986, 0.1794], ["Si", 0.2486, 0.4986, 0.1794], ["Si", 0.7486, 0.9986, 0.1794], ["Si", 0.7486, 0.4986, 0.1794], ["Ge", 0.0014, 0.2514, 0.1794], ["Ge", 0.0014, 0.7514, 0.1794], ["Ge", 0.5014, 0.2514, 0.1794], ["Ge", 0.5014, 0.7514, 0.1794], ["Ge", 0.1264, 0.1236, 0.1346], ["Ge", 0.3736, 0.3764, 0.1346], ["Ge", 0.1264, 0.6236, 0.1346], ["Ge", 0.3736, 0.8764, 0.1346], ["Ge", 0.6264, 0.1236, 0.1346], ["Ge", 0.8736, 0.3764, 0.1346], ["Ge", 0.6264, 0.6236, 0.1346], ["Ge", 0.8736, 0.8764, 0.1346], ["Ge", 0.0061, 0.9924, 0.0882], ["Ge", 0.2509, 0.252, 0.0887], ["Ge", 0.006, 0.5006, 0.0863], ["Ge", 0.2444, 0.7492, 0.0871], ["Ge", 0.506, 0.002, 0.0886], ["Ge", 0.7493, 0.2442, 0.0873], ["Ge", 0.5038, 0.4985, 0.0887], ["Ge", 0.7541, 0.7455, 0.0864], ["Ge", 0.3754, 0.1264, 0.0434], ["Ge", 0.3574, 0.6009, 0.0434], ["Ge", 0.8728, 0.1086, 0.0423], ["Ge", 0.8835, 0.6226, 0.0366], ["Si", 0.1449, 0.3853, 0.0422], ["Si", 0.1473, 0.8961, 0.0409], ["Si", 0.6394, 0.3842, 0.0429], ["Si", 0.6325, 0.8782, 0.0437], ["Si", 0.3409, 0.9861, 0.9889], ["Si", 0.2587, 0.4736, 0.9798], ["Si", 0.7754, 0.9644, 0.9956], ["Si", 0.7957, 0.459, 0.9963], ["Ge", 0.0084, 0.2533, 0.0095], ["Ge", 0.0047, 0.779, 0.9979], ["Ge", 0.4827, 0.285, 0.0003], ["Ge", 0.4788, 0.7561, 0.0132], ["Ta", 0.3881, 0.5479, 0.7073], ["O", 0.773, 0.4419, 0.861], ["O", 0.9657, 0.957, 0.8425], ["O", 0.2447, 0.7329, 0.7989], ["O", 0.0539, 0.9045, 0.674], ["Ta", 0.8834, 0.5997, 0.5406], ["O", 0.2083, 0.7362, 0.6302], ["O", 0.5528, 0.2533, 0.9473], ["Hf", 0.4203, 0.9069, 0.7272], ["O", 0.7814, 0.9108, 0.882], ["Hf", 0.6148, 0.6974, 0.7655], ["O", 0.8834, 0.1175, 0.7524], ["Hf", 0.6915, 0.3376, 0.907], ["O", 0.2147, 0.2945, 0.8899], ["O", 0.0539, 0.8358, 0.5759], ["O", 0.7491, 0.6428, 0.7306], ["O", 0.0471, 0.2794, 0.786], ["O", 0.3828, 0.0871, 0.7222], ["O", 0.6557, 0.0597, 0.6343], ["O", 0.2281, 0.9356, 0.8696], ["Hf", 0.9166, 0.8868, 0.5336], ["O", 0.7185, 0.1748, 0.5706], ["Hf", 0.4368, 0.2633, 0.7089], ["Hf", 0.1817, 0.63, 0.9058], ["O", 0.4964, 0.9264, 0.664], ["O", 0.9775, 0.1877, 0.6559], ["O", 0.6549, 0.3897, 0.5886], ["O", 0.8527, 0.6812, 0.8915], ["O", 0.1925, 0.5253, 0.8557], ["O", 0.4473, 0.1637, 0.6504], ["O", 0.3545, 0.3612, 0.9673], ["O", 0.6776, 0.1472, 0.8893], ["O", 0.49, 0.501, 0.5072], ["O", 0.5153, 0.8062, 0.813], ["O", 0.2667, 0.8512, 0.7079], ["Ta", 0.6257, 0.0618, 0.5331], ["O", 0.3562, 0.842, 0.9913], ["O", 0.5633, 0.3175, 0.8601], ["Hf", 0.4011, 0.321, 0.8966], ["O", 0.311, 0.9587, 0.5926], ["O", 0.6649, 0.0157, 0.8081], ["O", 0.7322, 0.3265, 0.7834], ["O", 0.0754, 0.7236, 0.8604], ["O", 0.4829, 0.0165, 0.9719], ["O", 0.5437, 0.6997, 0.964], ["O", 0.9152, 0.487, 0.5832], ["Hf", 0.1036, 0.6335, 0.8027], ["O", 0.5319, 0.9329, 0.8857], ["O", 0.4987, 0.1513, 0.5733], ["O", 0.7538, 0.9701, 0.5177], ["O", 0.3197, 0.5843, 0.9485], ["Ta", 0.1474, 0.7486, 0.6844], ["O", 0.3667, 0.3751, 0.8344], ["O", 0.4794, 0.579, 0.6604], ["O", 0.1929, 0.7818, 0.5061], ["O", 0.5053, 0.4751, 0.9105], ["O", 0.6156, 0.6841, 0.8789], ["Ta", 0.7184, 0.1498, 0.7736], ["O", 0.8047, 0.5041, 0.661], ["O", 0.0039, 0.9884, 0.4958], ["O", 0.8793, 0.3559, 0.4744], ["O", 0.0883, 0.013, 0.7611], ["Hf", 0.0282, 0.332, 0.9158], ["O", 0.1357, 0.4763, 0.9443], ["O", 0.5313, 0.0669, 0.4845], ["O", 0.4131, 0.1429, 0.8956], ["O", 0.623, 0.5504, 0.8054], ["O", 0.2324, 0.6071, 0.7036], ["Ta", 0.1949, 0.3457, 0.8254], ["Hf", 0.1644, 0.0724, 0.9007], ["Hf", 0.5322, 0.6484, 0.5371], ["O", 0.0456, 0.4297, 0.6742], ["O", 0.6759, 0.0779, 0.7216], ["Hf", 0.1305, 0.3604, 0.7257], ["O", 0.5489, 0.2266, 0.7643], ["O", 0.8586, 0.7492, 0.4945], ["O", 0.2777, 0.2794, 0.7693], ["Hf", 0.9183, 0.3716, 0.6364], ["O", 0.1437, 0.1836, 0.7127], ["O", 0.7399, 0.7588, 0.8127], ["Ta", 0.6493, 0.8831, 0.8442], ["O", 0.3526, 0.3375, 0.4682], ["O", 0.0226, 0.3878, 0.8535], ["O", 0.1505, 0.1562, 0.4665], ["O", 0.3029, 0.3848, 0.6959], ["O", 0.7658, 0.2674, 0.6492], ["O", 0.0052, 0.5494, 0.5011], ["O", 0.8576, 0.7352, 0.5769], ["O", 0.5514, 0.3592, 0.6685], ["O", 0.0774, 0.2128, 0.9588], ["Hf", 0.9173, 0.8339, 0.6312], ["Hf", 0.0012, 0.102, 0.81], ["O", 0.8493, 0.9967, 0.6725], ["O", 0.9408, 0.4367, 0.7446], ["Ta", 0.6758, 0.9419, 0.6805], ["Hf", 0.9607, 0.8318, 0.8921], ["Hf", 0.7834, 0.3363, 0.5428], ["O", 0.3831, 0.7156, 0.5571], ["O", 0.3491, 0.9588, 0.7854], ["Hf", 0.8421, 0.1226, 0.6192], ["O", 0.8369, 0.1711, 0.8282], ["O", 0.7469, 0.8085, 0.6552], ["Hf", 0.0042, 0.0645, 0.7033], ["Hf", 0.2345, 0.8065, 0.5695], ["O", 0.917, 0.3781, 0.9856], ["O", 0.6054, 0.8599, 0.7306], ["O", 0.7043, 0.2304, 0.4975], ["Ta", 0.4843, 0.6375, 0.9141], ["O", 0.3502, 0.7116, 0.8847], ["O", 0.6153, 0.7248, 0.4886], ["O", 0.0394, 0.6826, 0.7426], ["O", 0.0178, 0.1687, 0.8769], ["Hf", 0.8551, 0.09, 0.8931], ["O", 0.2517, 0.033, 0.953], ["O", 0.1638, 0.4719, 0.7798], ["O", 0.882, 0.9732, 0.5894], ["O", 0.6228, 0.626, 0.5902], ["O", 0.9045, 0.5731, 0.8125], ["O", 0.5546, 0.9383, 0.5686], ["Hf", 0.8983, 0.3859, 0.8047], ["Hf", 0.245, 0.1027, 0.7653], ["O", 0.4695, 0.4405, 0.7462], ["Ta", 0.5503, 0.0734, 0.9211], ["O", 0.7268, 0.465, 0.9509], ["Hf", 0.9045, 0.5852, 0.7109], ["Hf", 0.6367, 0.5145, 0.6364], ["O", 0.0598, 0.7401, 0.9433], ["Hf", 0.5986, 0.2399, 0.6224], ["O", 0.1886, 0.1476, 0.8271], ["O", 0.9838, 0.6877, 0.6628], ["Ta", 0.456, 0.0166, 0.6106], ["O", 0.0043, 0.9873, 0.9217], ["Hf", 0.336, 0.8389, 0.8341], ["O", 0.7254, 0.0341, 0.9534], ["O", 0.7536, 0.5158, 0.5217], ["O", 0.9122, 0.2648, 0.5806], ["O", 0.3849, 0.8805, 0.4671], ["O", 0.449, 0.6852, 0.7383], ["O", 0.8713, 0.8627, 0.9798], ["Hf", 0.5518, 0.3816, 0.8007], ["O", 0.8535, 0.2648, 0.9168], ["Ta", 0.7664, 0.6103, 0.8495]]}, "definitions": "The barrier for holes is the channel's valence edge less the insulator's, and that for electrons is the insulator's conduction edge less the channel's. By our own rule, the glass's valence edge passes over one filled level for every 20 anions, which in oxides usually puts it 0.2 to 0.7 eV under the highest, and with nitrogen can put it further. Its conduction edge passes over up to as many empty levels that are spread over fewer than ten atoms.", "run_times": ["r²SCAN and HSE06 on the channel's crystal in our DFT code (8 atoms): 227 s on 16 vCPUs (AMD EPYC).", "melt, quench and vibrations of the glass with PET-MAD, 6 runs (104 atoms): 1,465 to 3,469 s each on 4 vCPUs (AMD EPYC, Intel Xeon).", "r²SCAN relaxation of the glass in our DFT code, 6 runs (104 atoms): 164 to 480 s each on 16 vCPUs (AMD EPYC).", "levels of the glass in our DFT code, once with HSE06 and twice with dielectric-dependent PBE0, 6 runs (104 atoms): 425 to 805 s each on 16 vCPUs (AMD EPYC, Intel Xeon).", "melt and quench of the insulator on the channel with PET-MAD, 10 runs (230 atoms): 568 to 1,726 s each on 16 vCPUs (AMD EPYC, Intel Xeon).", "r²SCAN relaxation of the stack in our DFT code, 10 runs (230 atoms): 247 to 760 s each on 16 vCPUs (Intel Xeon)."]}